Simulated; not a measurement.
{"formula": "ZnInGaO4", "space_group": "R3m", "property": "a dopant's or impurity's charge states, levels and formation energy", "of": {"defect": "interstitial W"}, "series": ["Guests between the atoms in ZnInGaO4 (R3m)", "W between the atoms in different crystals"], "results": {"r²SCAN": {"method": {"name": "r²SCAN supercell at one k-point, searched from several starting structures in PBEsol, with more supplied afterwards, corrected for its size, and set against HSE06's band edges, with the energies of the states that are stable or nearly so from a larger supercell of 175 atoms", "program": "VASP 6.6.1 for the supercells and the alignment of the band edges, and our DFT code for the host's permittivities, gap in HSE06 and competing phases, with our own scripts for the search, the relaxations and the size correction", "known_error": "As it's run here, against 10 measured levels of interstitials (all in Si or Ge), this method was 0.08 eV off on average, or 7% of the gap (18% at worst), where guessing mid-gap is 27% off. Any that it didn't find in the gap (2) count as at its edge. That passed our mark. As it's run here, against 33 measured levels of 4d and 5d metals on a site (21 in Si or Ge), this method was 0.18 eV off on average, or 14% of the gap (35% at worst), and mostly too high, where guessing mid-gap is 26% off. Any that it didn't find in the gap (5) count as at its edge. That passed our mark. The tests of the method as it's run here weren't blind: the calculation, and our rules for which values count, were refined after results on those cases had been seen, though nothing was fitted to them. Formation energies were checked only for 8 interstitial 3d metals in Si, and were 0.43 eV (16%) from measured ones on average, and mostly too low.", "formation_energies": "They are VASP's, all lowered by 0.80 eV, which is our DFT code's difference from it on single points at a charge of +6, each with its own elements. That is because VASP's PAW files here are lighter. At a charge of +4 the shifted energy still lies about 0.29 eV below our DFT code's. The codes' difference can change with the guest's valence and bonds, so at another charge most of that shift may not apply."}, "values": {"host_band_gap_in_HSE06_eV": 3.03, "stable_charges": [6, 5, 4, 3], "further_charges_may_be_stable": true, "transition_levels": [{"charges": "+6/+5", "above_valence_band_eV": 1.98, "below_conduction_band_eV": 1.04}, {"charges": "+5/+4", "above_valence_band_eV": null, "below_conduction_band_eV": null}, {"charges": "+4/+3", "above_valence_band_eV": null, "below_conduction_band_eV": null}], "formation_energy_with_fermi_level_at_valence_band_top_eV": {"+6": -10.22, "+5": -8.23, "+4": null, "+3": null}, "formation_energy_with_fermi_level_in_mid_gap_eV": -1.14, "growth_for_these_energies": {"favours_the_defect": "most", "chemical_potentials_from_elements_at_0_K_eV": {"W": -0.36}, "in_equilibrium_with": ["the phases into which the crystal would decompose, in its place", "solid InO from Alexandria", "solid ZnO from the Materials Project", "solid In₂O₃ from the Materials Project", "solid ZnWO₄ from the Materials Project"]}, "unpaired_electrons": {"+6": 0, "+5": 1, "+4": 2}, "capture_of_a_carrier": {"charge_before": 5, "captures": "hole", "zero_phonon_line_eV": 1.98, "relaxation_energy_eV": 1.99, "mean_phonon_energy_meV": null, "huang_rhys_factor": null, "classical_barrier_to_nonradiative_capture_eV": null, "emission_peak_if_radiative_eV": null, "emission_width_at_300_K_eV": null}}, "bader_charges": {"method": "Bader's partition of r²SCAN's density in our DFT code, on VASP's structures and spins, in units of e. They are usually much smaller than formal charges.", "by_the_cell's_charge": {"+6": {"guest": 3.05, "nearest_neighbours": [{"element": "O", "count": 4, "mean_charge": -1.13, "in_the_perfect_crystal": -1.31}]}, "+5": {"guest": 2.74, "nearest_neighbours": [{"element": "O", "count": 5, "mean_charge": -1.22, "in_the_perfect_crystal": -1.31}]}, "+4": {"guest": 2.64, "nearest_neighbours": [{"element": "O", "count": 5, "mean_charge": -1.23, "in_the_perfect_crystal": -1.31}]}}}, "second_code": {"method": "Our DFT code repeated the stable states in r²SCAN as single points on VASP's structures and spins, with its own PAW files and its own energies of the elements. It then searched each for a lower electronic state, with the spin free and the atoms held. The structures, the band edges, any change in a larger supercell and any hydrogen-like estimate are taken from the first calculation, so those aren't checked.", "levels_above_valence_band": {"(+6/+5)": {"VASP_eV": 1.98, "dft_eV": 2.13, "difference_as_percent_of_the_gap": 4.8}}, "formation_energy_from_the_elements_in_mid_gap": {"dft_eV": -1.5, "difference_as_percent": -114.5}, "search_by_charge": {"+6": "It found no state more than 0.05 eV lower.", "+5": "It found no state more than 0.05 eV lower.", "+4": "It found no state more than 0.05 eV lower."}}}, "HSE06": {"method": {"name": "HSE06 supercell at one k-point, with the atoms relaxed from where r²SCAN left them after a search in PBEsol, and from the structures that were supplied afterwards, and corrected for its size, with r²SCAN's changes of energy in a larger supercell of 175 atoms", "program": "Our DFT code, after the semilocal runs in VASP 6.6.1, with our own scripts for the search, the relaxations and the size correction", "known_error": "As it's run here, against 9 measured levels of interstitials (all in Si or Ge), this method was 0.13 eV off on average, or 12% of the gap (28% at worst), where guessing mid-gap is 26% off. Any that it didn't find in the gap (2) count as at its edge. That missed our pass mark, since it lacked over a fifth of the levels. It gave no value for 1 more. As it's run here, against 33 measured levels of 4d and 5d metals on a site (21 in Si or Ge), this method was 0.12 eV off on average, or 10% of the gap (32% at worst), and mostly too high, where guessing mid-gap is 26% off. Any that it didn't find in the gap (6) count as at its edge. That passed our mark. The tests of the method as it's run here weren't blind: the calculation, and our rules for which values count, were refined after results on those cases had been seen, though nothing was fitted to them."}, "values": {"host_band_gap_eV": 3.06, "stable_charges": null, "transition_levels": [{"charges": "+6/+5", "above_valence_band_eV": 1.95, "below_conduction_band_eV": 1.1}, {"charges": "+5/+4", "above_valence_band_eV": 2.27, "below_conduction_band_eV": 0.79, "doubt": "One of its states may have a widely spread carrier, so it is less sure"}, {"charges": "+4/+3", "above_valence_band_eV": null, "below_conduction_band_eV": null}, {"charges": "+3/+2", "above_valence_band_eV": null, "below_conduction_band_eV": null}, {"charges": "+2/+1", "above_valence_band_eV": null, "below_conduction_band_eV": null}, {"charges": "+1/0", "above_valence_band_eV": null, "below_conduction_band_eV": null}], "capture_of_a_carrier": {"charge_before": 5, "captures": "hole", "zero_phonon_line_eV": 1.95, "relaxation_energy_eV": 2.01, "mean_phonon_energy_meV": null, "huang_rhys_factor": null, "classical_barrier_to_nonradiative_capture_eV": null, "emission_peak_if_radiative_eV": null, "emission_width_at_300_K_eV": null}}}, "DD-RSH-CAM": {"method": {"name": "DD-RSH-CAM supercell at one k-point, with the atoms relaxed from where r²SCAN left them after a search in PBEsol, and from the structures that were supplied afterwards, and corrected for its size, with r²SCAN's changes of energy in a larger supercell of 175 atoms", "program": "Our DFT code, after the semilocal runs in VASP 6.6.1, with our own scripts for the search, the relaxations and the size correction", "known_error": "As it's run here, against 9 measured levels of interstitials (all in Si or Ge), this method was 0.23 eV off on average, or 20% of the gap (54% at worst), and mostly too high, where guessing mid-gap is 26% off. Any that it didn't find in the gap (2) count as at its edge. That missed our pass mark, since it lacked over a fifth of the levels. It gave no value for 1 more. As it's run here, against 31 measured levels of 4d and 5d metals on a site (21 in Si or Ge), this method was 0.17 eV off on average, or 13% of the gap (32% at worst), and mostly too high, where guessing mid-gap is 25% off. Any that it didn't find in the gap (6) count as at its edge. That passed our mark. It gave no value for 2 more. The tests of the method as it's run here weren't blind: the calculation, and our rules for which values count, were refined after results on those cases had been seen, though nothing was fitted to them."}, "values": {"host_band_gap_eV": 4.49, "stable_charges": null, "transition_levels": [{"charges": "+6/+5", "above_valence_band_eV": 2.76, "below_conduction_band_eV": 1.73}, {"charges": "+5/+4", "above_valence_band_eV": 2.76, "below_conduction_band_eV": 1.73}, {"charges": "+4/+3", "above_valence_band_eV": null, "below_conduction_band_eV": null}, {"charges": "+3/+2", "above_valence_band_eV": null, "below_conduction_band_eV": null}, {"charges": "+2/+1", "above_valence_band_eV": null, "below_conduction_band_eV": null}, {"charges": "+1/0", "above_valence_band_eV": null, "below_conduction_band_eV": null}], "capture_of_a_carrier": {"charge_before": 5, "captures": "hole", "zero_phonon_line_eV": 2.76, "relaxation_energy_eV": 2.05, "mean_phonon_energy_meV": null, "huang_rhys_factor": null, "classical_barrier_to_nonradiative_capture_eV": null, "emission_peak_if_radiative_eV": null, "emission_width_at_300_K_eV": null}}}}, "formation_energy_from_the_elements_in_mid_gap": {"about": "The guest comes from its element at 0 K, and any atom that it replaces returns to its own, so no compound limits their chemical potentials. The Fermi level is in the middle of HSE06's gap, and each method has its own lowest charge there. The elements have r²SCAN's structures and magnetic orders in each method, but for weak moments and moves worth under 0.05 eV, and any change that r²SCAN found in a larger supercell is added in each. Unless it's noted otherwise, the r²SCAN and rev-vdW-DF2 values are VASP's, shifted by our DFT code's difference from it on single points in r²SCAN. The HSE06 value comes from the same code and supercells as its levels, with no dispersion forces. The rev-vdW-DF2 value comes from single points in VASP on r²SCAN's structures and spins, at each charge within 0.5 eV of the lowest in r²SCAN. HSE06's and rev-vdW-DF2's formation energies haven't been checked against measurements. The shift of VASP's values is 0.80 eV downwards.", "r²SCAN": {"program": "VASP, shifted towards our DFT code", "charge": 6, "energy_eV": -1.5}, "HSE06": {"no_value": "It isn't settled in this method."}, "rev-vdW-DF2": {"program": "VASP, shifted towards our DFT code", "charge": 6, "energy_eV": -1.29}, "agreement": {"on_the_sign": "they agree", "spread_eV": 0.21, "spread_as_percent_of_the_mean_size": 15}}, "explaining_quantities": {"about": "These are for the first supercell, and the charges that came out stable, except those whose energy is only an estimate. Each functional relaxes from the last one's structure, and stops once it's predicted to gain under 8 meV more (16 in r²SCAN, after its first step), so distances may be a few hundredths of an Å off its own minimum, or still the last one's. One k-point can split bonds that should be equal, by as much as 6% for a soft centre in a narrow gap, and so a splitting of that size doesn't show a real distortion. A guest's move off its site may be false too. Orbitals are Kohn–Sham ones at the supercell's one k-point, which misses the band edges, and count from that functional's own valence-band top with no correction for the cell's charge, so they aren't transition levels. The nearest atoms needn't all be bonded.", "host_band_edges_on_r²SCAN's_structure_with_the_mean_potentials_aligned": {"r²SCAN": {"valence_band_top_eV": 0.0, "conduction_band_bottom_eV": 1.76}, "HSE06": {"valence_band_top_eV": -0.96, "conduction_band_bottom_eV": 2.07}}, "host_static_permittivity_in_r²SCAN_principal_values": [9.4, 9.4, 13.0], "r²SCAN": {"moments_and_shares": "within VASP's atomic spheres", "by_charge": {"+6": {"nearest_atoms_Å": {"O": [1.81, 1.81, 1.81, 1.82]}, "largest_move_of_a_host_atom_Å": 3.95, "the_cell's_moment_μB": 0, "highest_filled_orbital": {"eV": -0.29, "percent_on_the_guest": 0}, "lowest_empty_orbital": {"eV": 2.43, "percent_on_the_guest": 12}}, "+5": {"nearest_atoms_Å": {"O": [1.82, 1.83, 1.93, 1.93, 2.2]}, "largest_move_of_a_host_atom_Å": 4.0, "the_cell's_moment_μB": 1, "moment_on_the_guest_μB": 0.8, "highest_filled_orbital": {"eV": 1.72, "percent_on_the_guest": 70}, "lowest_empty_orbital": {"eV": 2.4, "percent_on_the_guest": 3}}, "+4": {"is_settled": false, "nearest_atoms_Å": {"O": [1.85, 1.9, 1.9, 1.93, 2.22]}, "largest_move_of_a_host_atom_Å": 3.96, "the_cell's_moment_μB": 2, "moment_on_the_guest_μB": 1.01, "highest_filled_orbital": {"eV": 2.31, "percent_on_the_guest": 21}, "lowest_empty_orbital": {"eV": 2.45, "percent_on_the_guest": 3}}}}, "HSE06": {"moments_and_shares": "Hirshfeld's and Voronoi's, in our DFT code", "by_charge": {"+6": {"is_settled": false, "nearest_atoms_Å": {"O": [1.79, 1.79, 1.8, 1.8]}, "largest_move_of_a_host_atom_Å": 3.97, "the_cell's_moment_μB": 0, "highest_filled_orbital": {"eV": -0.22, "percent_on_the_guest": 0}, "lowest_empty_orbital": {"eV": 3.79, "percent_on_the_guest": 3}}, "+5": {"is_settled": false, "nearest_atoms_Å": {"O": [1.8, 1.82, 1.92, 1.92, 2.19]}, "largest_move_of_a_host_atom_Å": 4.01, "the_cell's_moment_μB": 1, "moment_on_the_guest_μB": 0.74, "highest_filled_orbital": {"eV": 2.18, "percent_on_the_guest": 56}, "lowest_empty_orbital": {"eV": 3.74, "percent_on_the_guest": 1}}, "+4": {"is_settled": false, "nearest_atoms_Å": {"O": [1.84, 1.88, 1.88, 1.92, 2.21]}, "largest_move_of_a_host_atom_Å": 3.97, "the_cell's_moment_μB": 2, "moment_on_the_guest_μB": 0.89, "highest_filled_orbital": {"eV": 3.33, "percent_on_the_guest": 10}, "lowest_empty_orbital": {"eV": 3.76, "percent_on_the_guest": 2}}}}, "DD-RSH-CAM": {"moments_and_shares": "Hirshfeld's and Voronoi's, in our DFT code", "by_charge": {"+6": {"is_settled": false, "nearest_atoms_Å": {"O": [1.78, 1.78, 1.78, 1.8]}, "largest_move_of_a_host_atom_Å": 3.98, "the_cell's_moment_μB": 0, "highest_filled_orbital": {"eV": -0.14, "percent_on_the_guest": 0}, "lowest_empty_orbital": {"eV": 5.25, "percent_on_the_guest": 2}}, "+5": {"is_settled": false, "nearest_atoms_Å": {"O": [1.8, 1.81, 1.92, 1.92, 2.19]}, "largest_move_of_a_host_atom_Å": 4.02, "the_cell's_moment_μB": 1, "moment_on_the_guest_μB": 0.76, "highest_filled_orbital": {"eV": 2.39, "percent_on_the_guest": 56}, "lowest_empty_orbital": {"eV": 5.22, "percent_on_the_guest": 1}}, "+4": {"is_settled": false, "nearest_atoms_Å": {"O": [1.92, 1.92, 1.93, 2.02, 2.19]}, "largest_move_of_a_host_atom_Å": 3.94, "the_cell's_moment_μB": 2, "moment_on_the_guest_μB": 1.54, "highest_filled_orbital": {"eV": 3.02, "percent_on_the_guest": 58}, "lowest_empty_orbital": {"eV": 5.35, "percent_on_the_guest": 2}}}}}, "structure": {"host": {"relaxed_in": "r²SCAN", "relaxed_by": "our DFT code", "cell": {"a": 3.311, "c": 25.765}, "sites": [["Zn", "3a", 0, 0, 0], ["In", "3a", 0, 0, 0.2157], ["Ga", "3a", 0, 0, 0.4317], ["O", "3a", 0, 0, 0.0977], ["O", "3a", 0, 0, 0.3553], ["O", "3a", 0, 0, 0.5074], ["O", "3a", 0, 0, 0.9235]], "starting_structure": "a calculated one from the Materials Project"}, "defect_in_r²SCAN": {"supercell_vectors_Å": [[-4.966, -8.601, 0.0], [4.966, -8.601, 0.0], [-1.655, -4.779, 8.588]], "the_16_nearest_atoms_from_the_guest_by_charge_Å": {"+6": [["O", -1.54, -0.87, 0.34], ["O", -0.01, 1.78, 0.35], ["O", 0.02, -0.01, -1.81], ["O", 1.55, -0.89, 0.35], ["O", 0.0, 0.01, 2.29], ["Ga", -1.67, -0.94, 2.73], ["Ga", -0.02, 1.92, 2.73], ["Ga", 1.65, -0.95, 2.79], ["Zn", 1.74, 2.91, 0.05], ["Zn", -1.65, -2.97, 0.05], ["Zn", 1.47, -3.11, 0.12], ["Zn", 3.42, 0.29, 0.12], ["Zn", -3.47, 0.06, -0.03], ["Zn", -1.79, 2.98, -0.03], ["In", -1.72, -0.99, -3.02], ["In", 0.0, 1.99, -3.01]], "+5": [["O", -1.52, -0.97, 0.22], ["O", 0.09, 1.82, 0.18], ["O", 0.11, -0.03, -1.92], ["O", 1.61, -0.96, 0.48], ["O", 0.0, 0.05, 2.2], ["Ga", 1.75, -0.9, 2.47], ["Ga", -1.58, -0.97, 2.71], ["Zn", -3.32, 0.03, -0.1], ["Ga", 0.08, 1.92, 2.72], ["Zn", -1.65, 2.92, -0.1], ["Zn", -1.56, -2.99, -0.08], ["Zn", 1.68, 2.98, 0.11], ["Zn", 1.77, -2.94, -0.16], ["Zn", 3.45, -0.2, 0.09], ["In", 0.09, 1.91, -3.03], ["In", -1.58, -0.98, -3.07]], "+4, not settled": [["O", 1.6, -0.9, 0.2], ["O", -1.67, -0.81, 0.41], ["O", -0.12, 1.85, 0.43], ["O", -0.03, 0.02, -1.93], ["O", 0.0, 0.0, 2.22], ["Ga", -0.07, 1.96, 2.57], ["Ga", -1.73, -0.92, 2.58], ["Ga", 1.61, -0.92, 2.72], ["Zn", -1.72, -2.87, 0.0], ["Zn", 1.63, 2.93, 0.0], ["Zn", 1.44, -3.04, 0.05], ["Zn", 3.36, 0.3, 0.05], ["Zn", -1.81, 2.97, -0.11], ["Zn", -3.48, 0.08, -0.11], ["In", -0.05, 1.98, -3.06], ["In", -1.74, -0.94, -3.07]]}}}, "notes": {"on all the methods": ["Charges from +6 to +2 were calculated, in a supercell of 63 atoms whose images lie 9.9 Å apart. There, at one mean-value k-point, away from Γ, VASP relaxed 158 defect structures with PBEsol, and then, with r²SCAN, the best at each charge that the defect held. A relaxation stops, often at its first step in the second functional, once it is predicted to gain under 4 meV more in the first or 8 meV in the second (16 after its first step), and that gain is counted. One that runs out of steps may have up to 50 meV left. The size correction (after Kumagai and Oba) uses a static permittivity of 9.4 to 13.0 by axis. Of the structures in PBEsol, 96 began from random places, at charges of +6, +5, +4 and +3, and three of these came to no usable end. An earlier best structure at each such charge was also relaxed further in PBEsol, towards a tolerance of 0.2 meV. Where PBEsol left other forms near the best there, the lowest few were relaxed in r²SCAN too. Last, four in PBEsol began from the best structure of a nearby charge. That stage, with its finds carried to nearby charges, lowered the first supercell's own state by 2.22 eV at +6, 1.26 eV at +5, 0.79 eV at +4 and 0.14 eV at +3. After all that, one more structure was supplied, since earlier runs suggested a lower state or a further stable charge. At +6 there was one that we had relaxed in PBEsol from a form that this study's own search had set aside. That one was relaxed in r²SCAN in the first supercell and, if it was sound there, in the larger one, which decides. At +6 it gave no clearly lower state that is counted in r²SCAN. A form that had been set aside was also relaxed in PBEsol at any nearby charges that the defect held, and was supplied there only if it then seemed likely to win.", "But for what was supplied, only its likeliest places and some random ones were calculated, so a lower one may have been missed.", "A guest that takes a host atom's site, and leaves that atom between the others, can count as this defect too, but the search often misses such forms. The values aren't compared with those of the two as separate defects, which may cost less.", "At a charge of +6, +5 and +4 it has in effect taken one Zn's site in the first supercell, so the atom without a site is the host's.", "Only the nearest neighbours are listed, so longer bonds may be left out.", "Every value leaves out spin–orbit coupling, which in r²SCAN narrows the host's gap by 0.02 eV (1%). It is strong in the 5d shell of W, so any level or spin that involves that shell is less sure.", "The host was relaxed with its symmetry kept. On a coarser k-mesh that both codes took, VASP's gap with the supercell's PAW files differs from our DFT code's in HSE06 by −0.051 eV (−1.7%), and in DD-RSH-CAM by −0.065 eV (−1.5%). The conduction-band bottom is set by our DFT code's gap, so depths below it from VASP's cells would change by as much against VASP's own.", "DD-RSH-CAM's share of exact exchange comes from the electronic permittivity in r²SCAN, and wasn't made self-consistent. Fitted to the screening in the random-phase approximation on r²SCAN's bands, its inverse range is 1.45 Å⁻¹.", "The search can still miss a lower structure. In 91 settled defects of a random sample, twelve further random starting structures at each charge that they held lowered the least energy at some Fermi level by over 0.1 eV in 11, in r²SCAN's first supercell. The median of those falls was 0.4 eV (17% of the gap), and the largest 1.9 eV. Counting unstable charges too, 27 of 424 states fell by over 0.1 eV. This record's search had one more round than was tested there, and how often that still misses a structure wasn't measured.", "At a charge of +3, the search's last stage replaced its earlier state, for a gain of under 0.5 eV. That earlier state could still be the lower in a larger supercell or a hybrid.", "To scale any error here, 0.1 eV is 3.3% of this crystal's gap in HSE06. The tests and other runs of ours that the methods' notes cite mostly used earlier builds of the programs."], "on r²SCAN": ["Aligned by the mean electrostatic potential, HSE06's valence-band top lies 0.96 eV below r²SCAN's, and its conduction-band bottom 0.32 eV above r²SCAN's, whose gap is 1.76 eV with the supercell's settings. Unless it is said below, a deep level stays put while those edges move, so its depth changes by that edge's shift.", "With r²SCAN, VASP also relaxed the states that are stable or nearly so in a larger supercell, of 175 atoms whose images lie 12.8 Å apart, and corrected them likewise. That changed their energies by −0.20 eV at +6, −0.29 eV at +5 and −0.18 eV at +4. The results include those changes, while the structures and the relaxation that follows a capture are the first cell's. Any other charge takes the change of the nearest one that was repeated. Counting from the valence-band top, the first cell alone gave (+6/+4) at 2.04 eV; (+4/+3) not settled; (+3/+2) not settled; (+2/+1) not settled; (+1/0) not settled. Not all of that is settled. A still larger cell might move (+5/+4) and the formation energy by up to as much again, either way.", "The level (+4/+3) isn't given: a further electron may well be held like the one before it, but this method can't show how deeply. It isn't known whether the defect can turn negative. At a charge of +4 the electron has a wide orbital made of the band's own states, so that electron's energy is counted from the conduction-band bottom, and moves with it from r²SCAN to HSE06.", "At a charge of +4, with two unpaired electrons and 59% of the atoms' spin on one W, it has 5 O at 1.85 to 2.22 Å, and one Zn atom has moved 4.0 Å away from it. At a charge of +5, with one unpaired electron and 85% of the atoms' spin on one W, it has 5 O at 1.82 to 2.20 Å, and one Zn atom has moved 4.0 Å away from it. At a charge of +6, it has 4 O at 1.81 Å, and one Zn atom has moved 3.9 Å away from it.", "These energies put the crystal 22 meV per atom above its competing phases of other formulas, which is within the functional's error, so it is taken as level with them, which narrows the chemical potentials' range or fixes them. From its element at 0 K, whatever else that would form, it costs 0.36 eV less.", "At a charge of +5 the defect can capture a hole from the valence-band top, which frees 1.98 eV. The atoms then rearrange, by 26.4 amu^½ Å in mass-weighted distance, and give 1.99 eV to phonons, which is more than that, so it gives off no light. Of that relaxation, 0.86 eV is the correction for the cell's size, mostly for the ions' polarisation beyond it. The motion and its forces are only those within the cell. An atom moves by 1.5 Å or more, even to the nearest copy of the final structure. Any error in HSE06's gap passes into these energies. So this capture's relaxation probably includes a step from one well to another, which one pair of parabolas doesn't describe, and no phonon energy, Huang–Rhys factor, barrier or width is given. This isn't the light of a transition within W's own d or f shells, which wasn't calculated. The hole is taken from its band's edge, though by this method it first traps itself in this crystal, by perhaps 0.25 eV, which would lower the zero-phonon line by as much. In our tests of an earlier version of this method in GaN, emission peaks were 0.15 to 0.9 eV too low, or 4 to 26% of its gap.", "Where W has a partly filled d or f shell, its levels are less sure, since r²SCAN misplaces such a shell. At a charge of +6 the correction for the cell's size is 7.2 eV. It takes the charge as a point, and hasn't been tested here at so high a charge, so what rests on that state is less sure than usual.", "These further numbers aren't settled. A state at a charge of +2 isn't counted, since some of the charge is in a band. If it is counted, then by r²SCAN's own states, at +6, +5, +4, +3 and +2, (+3/+2) lies 0.16 eV inside the conduction band, and (+4/+3) lies 0.33 eV inside the conduction band. A carrier in a wide orbital is counted from its band edge there, and moves with it from r²SCAN to HSE06. The energy of so spread an electron depends on the cell. At its one k-point, the perfect crystal's lowest empty level lies 0.97 eV above the conduction-band bottom.", "Whether a charge more negative than +3 is stable isn't known, since that turns on an energy that this method can't give.", "These numbers aren't settled, and are only for information. With the Fermi level at the valence-band top, the formation energy came out at −6.12 eV at a charge of +4, −3.35 eV or less at +3, −0.57 eV or less at +2, 2.35 eV or less at +1 and 5.35 eV or less at 0. A bound isn't a run's energy, but that of the next charge with a weakly bound carrier added. Counted from the valence-band top, the runs put the level (+5/+4) at 2.11 eV.", "O₂ is taken as no richer than at 1000 K and 1 bar, and all else is at 0 K. With the Fermi level less than 1.70 eV above the valence-band top its energy is below zero, so it would form until it had pushed the Fermi level back.", "The energy at a charge of +4 and the levels beside it aren't settled, since they turn on whether one of its orbitals shifts with a band edge from r²SCAN to HSE06. The size correction reaches 7.2 eV in the first supercell, so the energy at a charge of +6, +5 and +4 is less sure. HSE06 often makes so wide a gap too narrow, by a few tenths of an eV or, in the widest, by over 2 eV, so levels may lie further from one edge or both than is given, and one just inside the true gap may be missed. The edges' error also passes into the formation energies of charged states, and of those with a shallow or localised carrier.", "The chemical potentials rest on energies at 0 K in r²SCAN, by our DFT code, of the elements, the host and any competing phases, each relaxed within its symmetry and searched for lower magnetic states in small cells. Those phases were picked from lists of known and predicted crystals by earlier calculations and learned potentials' estimates, so one may have been missed. Unmeasured cells that seem to be only the host with a little of the guest weren't counted.", "The potentials depend on a compound of which our lists have no measured structure. If it isn't really so stable, the defect would usually cost less."], "on HSE06": ["Our DFT code then relaxed the perfect cell and five of the defect's structures in HSE06, on the same lattice. The perfect cell's atoms moved by up to 0.01 Å, which gained 0.02 eV, and the defect's structures were given the same moves beforehand. The valence-band top and the gap of 3.06 eV are HSE06's by our DFT code for the crystal's own cell, whose atoms were relaxed likewise, but on a k-mesh and with its symmetry kept. That widened the gap by 0.03 eV.", "At each structure's end our DFT code searched for a lower electronic state, with the net spin free. The atoms were held in that search, so it can miss a state that is lower only once they have moved. For the states that count it found none more than 0.03 eV lower.", "Last, this hybrid relaxed the defect straight from each supplied structure. At +6 that gave no clearly lower state that is counted.", "With r²SCAN, VASP also relaxed the states that are stable or nearly so in a larger supercell, of 175 atoms whose images lie 12.8 Å apart, and corrected them likewise. That changed their energies by −0.20 eV at +6, −0.29 eV at +5 and −0.18 eV at +4. HSE06 wasn't run in that cell, and its energies at those charges are given the same changes. A still larger cell might move a level by up to as much again, either way. Any other charge takes the change of the nearest one that was repeated.", "As the Fermi level rises through the gap, the defect's charge seems to go from +6 to +5, then +4, then +3, then +2, then +1, then 0. (+6/+5) lies 1.95 eV above the valence-band top and 1.10 eV below the conduction-band bottom. (+5/+4) lies 2.27 eV above the valence-band top and 0.79 eV below the conduction-band bottom. (+4/+3) isn't settled: at a charge of +3, a further electron may well be held like the one before it, but this method can't show by how much. (+3/+2) isn't settled: at a charge of +3, a further electron may well be held like the one before it, but this method can't show by how much. (+2/+1) isn't settled: at a charge of +2, a further electron may well be held like the one before it, but this method can't show by how much. (+1/0) isn't settled: at a charge of +1, a further electron may well be held like the one before it, but this method can't show by how much. It isn't known whether the defect can turn negative.", "Counting from the valence-band top, the study from r²SCAN's energies, in HSE06's gap of 3.03 eV on r²SCAN's structure, has (+6/+5) at 1.98 eV; (+5/+4) at 2.11 eV; (+4/+3) not settled; (+3/+2) not settled; (+2/+1) not settled; (+1/0) not settled. Not all of that study's levels are settled.", "At a charge of +4, with two unpaired electrons and 44% of the atoms' spin on one W, it has 5 O at 1.84 to 2.21 Å, and one Zn atom has moved 4.0 Å away from it. At a charge of +5, with one unpaired electron and 74% of the atoms' spin on one W, it has 5 O at 1.80 to 2.19 Å, and one Zn atom has moved 4.0 Å away from it. At a charge of +6, it has 4 O at 1.80 Å, and one Zn atom has moved 4.0 Å away from it.", "The defect's own relaxation in HSE06 gained 0.07 eV at +6, 0.05 eV at +5, 0.07 eV at +4 and 0.07 eV at +3. At a charge of +4 a carrier has a wide orbital, which in so small a cell gains up to 0.18 eV too much by exchange with itself, so it may be bound that much less.", "At a charge of +5 the defect can capture a hole from the valence-band top, which frees 1.95 eV. The atoms then rearrange, by 26.5 amu^½ Å in mass-weighted distance, and give 2.01 eV to phonons, which is more than that, so it gives off no light. Of that relaxation, 0.92 eV is the correction for the cell's size, mostly for the ions' polarisation beyond it. The motion and its forces are only those within the cell. An atom moves by 1.5 Å or more, even to the nearest copy of the final structure. Any error in HSE06's gap passes into these energies. So this capture's relaxation probably includes a step from one well to another, which one pair of parabolas doesn't describe, and no phonon energy, Huang–Rhys factor, barrier or width is given. This isn't the light of a transition within W's own d or f shells, which wasn't calculated. This hybrid's light, as it's calculated here, wasn't checked against measurement.", "Where W has a partly filled d or f shell, its levels are less sure, since its starting structures and spins come mostly from semilocal functionals, and a hybrid too can misplace such a shell. At a charge of +6 the correction for the cell's size is 5.6 eV. It takes the charge as a point, and hasn't been tested here at so high a charge, so what rests on that state is less sure than usual.", "These further numbers aren't settled. By HSE06's own states, at +6, +5, +4 and +3, (+4/+3) lies 0.24 eV inside the conduction band. The energy of so spread an electron depends on the cell. At its one k-point, the perfect crystal's lowest empty level lies 0.99 eV above the conduction-band bottom, and the electron gains up to 0.18 eV by exchange with itself.", "HSE06 often makes so wide a gap too narrow, by a few tenths of an eV or, in the widest, by over 2 eV, so levels may lie further from one edge or both than is given, and one just inside the true gap may be missed."], "on DD-RSH-CAM": ["Our DFT code then relaxed the perfect cell and five of the defect's structures in DD-RSH-CAM, on the same lattice. The perfect cell's atoms moved by up to 0.02 Å, which gained 0.06 eV, and the defect's structures were given the same moves beforehand. The valence-band top and the gap of 4.49 eV are DD-RSH-CAM's by our DFT code for the crystal's own cell, whose atoms were relaxed likewise, but on a k-mesh and with its symmetry kept. That widened the gap by 0.06 eV. DD-RSH-CAM's share of exact exchange falls from 100% at short range to 24% at long range, which is the inverse of the crystal's electronic permittivity, and is half way between at 0.3 Å.", "At each structure's end our DFT code searched for a lower electronic state, with the net spin free. The atoms were held in that search, so it can miss a state that is lower only once they have moved. For the states that count it found none more than 0.03 eV lower.", "Last, this hybrid relaxed the defect straight from each supplied structure. At +6 that gave no clearly lower state that is counted.", "With r²SCAN, VASP also relaxed the states that are stable or nearly so in a larger supercell, of 175 atoms whose images lie 12.8 Å apart, and corrected them likewise. That changed their energies by −0.20 eV at +6, −0.29 eV at +5 and −0.18 eV at +4. DD-RSH-CAM wasn't run in that cell, and its energies at those charges are given the same changes. A still larger cell might move a level by up to as much again, either way. Any other charge takes the change of the nearest one that was repeated.", "As the Fermi level rises through the gap, the defect's charge seems to go from +6 to +5, then +4, then +3, then +2, then +1, then 0. (+6/+5) lies 2.76 eV above the valence-band top and 1.73 eV below the conduction-band bottom. (+5/+4) lies 2.76 eV above the valence-band top and 1.73 eV below the conduction-band bottom. (+4/+3) isn't settled: at a charge of +3, a further electron may well be held like the one before it, but this method can't show by how much. (+3/+2) isn't settled: at a charge of +3, a further electron may well be held like the one before it, but this method can't show by how much. (+2/+1) isn't settled: at a charge of +2, a further electron may well be held like the one before it, but this method can't show by how much. (+1/0) isn't settled: at a charge of +1, a further electron may well be held like the one before it, but this method can't show by how much. It isn't known whether the defect can turn negative.", "Counting from the valence-band top, the study from r²SCAN's energies, in HSE06's gap of 3.0 eV, has (+6/+5) at 1.98 eV; (+5/+4) at 2.11 eV; (+4/+3) not settled; (+3/+2) not settled; (+2/+1) not settled; (+1/0) not settled. That puts (+6/+5) 1.04 eV and (+5/+4) 0.91 eV below HSE06's conduction-band bottom. Not all of that study's levels are settled.", "At a charge of +4, with two unpaired electrons and 77% of the atoms' spin on one W, it has 5 O at 1.92 to 2.19 Å, and one Zn atom has moved 3.9 Å away from it. At a charge of +5, with one unpaired electron and 76% of the atoms' spin on one W, it has 4 O at 1.80 to 1.92 Å, and one Zn atom has moved 4.0 Å away from it. At a charge of +6, it has 4 O at 1.78 Å, and one Zn atom has moved 4.0 Å away from it.", "The defect's own relaxation in DD-RSH-CAM gained 0.20 eV at +6, 0.11 eV at +5, 0.36 eV at +4 and 0.17 eV at +3.", "At a charge of +5 the defect can capture a hole from the valence-band top, which frees 2.76 eV. The atoms then rearrange, by 26.8 amu^½ Å in mass-weighted distance, and give 2.05 eV to phonons, so the emission peaks at 0.71 eV. Of that relaxation, 0.88 eV is the correction for the cell's size, mostly for the ions' polarisation beyond it. The motion and its forces are only those within the cell. An atom moves by 1.5 Å or more, even to the nearest copy of the final structure. Any error in DD-RSH-CAM's gap passes into these energies. So this capture's relaxation probably includes a step from one well to another, which one pair of parabolas doesn't describe, and no phonon energy, Huang–Rhys factor, barrier or width is given. This isn't the light of a transition within W's own d or f shells, which wasn't calculated. By these energies so much of what the capture frees goes to phonons that it would hardly give light, so its peak is only for information. This hybrid's light, as it's calculated here, wasn't checked against measurement.", "Where W has a partly filled d or f shell, its levels are less sure, since its starting structures and spins come mostly from semilocal functionals, and a hybrid too can misplace such a shell. At a charge of +6 the correction for the cell's size is 5.8 eV. It takes the charge as a point, and hasn't been tested here at so high a charge, so what rests on that state is less sure than usual.", "These further numbers aren't settled. By DD-RSH-CAM's own states, at +6, +5, +4 and +3, (+4/+3) lies 0.52 eV inside the conduction band. The energy of so spread an electron depends on the cell. At its one k-point, the perfect crystal's lowest empty level lies 1.03 eV above the conduction-band bottom, and the electron gains up to 0.48 eV by exchange with itself.", "The charge +5 is stable by only 0.01 eV, which is within this method's error, so it may not be stable at all. In our tests on oxides of Zn, Cd or main-group metals, DD-RSH-CAM's gap was usually wider than the measured one, in nine of them by 0.7 eV on average. So this gap may be too wide, and levels may lie nearer one edge or both than is given."]}, "run_times": ["HSE06 single point, with a search for lower states, in our DFT code, 2 runs (63 to 64 atoms): 139 to 171 s each on 8 vCPUs (AMD EPYC, Intel Xeon).", "HSE06 relaxation, with a search for lower states, in our DFT code, 5 runs (63 to 64 atoms): 124 to 763 s each on 8 vCPUs (AMD EPYC, Intel Xeon).", "HSE06 band edges of the host in our DFT code (7 atoms): 11 s on 16 vCPUs (AMD EPYC).", "HSE06 relaxation of the host's own cell in our DFT code (7 atoms): 36 s on 8 vCPUs (AMD EPYC).", "HSE06 band edges of the host in our DFT code (7 atoms): 19 s on 8 vCPUs (AMD EPYC).", "HSE06 relaxation, with a search for lower states, in our DFT code (64 atoms): 21 s on one H200.", "HSE06 relaxation, with a search for lower states, in our DFT code (64 atoms): 31 s on one H100.", "DD-RSH-CAM single point, with a search for lower states, in our DFT code, 2 runs (63 to 64 atoms): 165 to 296 s each on 8 vCPUs (AMD EPYC, Intel Xeon).", "DD-RSH-CAM relaxation, with a search for lower states, in our DFT code, 5 runs (63 to 64 atoms): 214 to 867 s each on 8 vCPUs (AMD EPYC, Intel Xeon).", "DD-RSH-CAM band edges of the host in our DFT code (7 atoms): 19 s on 16 vCPUs (AMD EPYC).", "DD-RSH-CAM relaxation of the host's own cell in our DFT code (7 atoms): 60 s on 8 vCPUs (AMD EPYC).", "DD-RSH-CAM band edges of the host in our DFT code (7 atoms): 63 s on 8 vCPUs (Intel Xeon).", "DD-RSH-CAM relaxation, with a search for lower states, in our DFT code, 2 runs (64 atoms): 38 to 61 s each on one H100.", "HSE06 single point of a reference in our DFT code (1 atoms): 19 s on 8 vCPUs (AMD EPYC).", "r²SCAN single point, with a search for lower states, in our DFT code, 4 runs (63 to 64 atoms): 30 to 125 s each on 8 vCPUs (AMD EPYC, Intel Xeon).", "r²SCAN single point of a reference in our DFT code (1 atoms): 4 s on 8 vCPUs (AMD EPYC)."]}